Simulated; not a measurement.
{"formula": "LaRh3Si2", "space_group": "Imma", "property": "Bader charges", "method": {"name": "r²SCAN, with Bader's analysis of the density", "program": "our DFT code", "known_error": "In our tests on over 100 crystals, our DFT code's and VASP's mean charges of an element differed by 0.01 e in the median, and by about 0.3 e at most, in perchlorates, where our DFT code's match a calculation with all the electrons."}, "notes": ["Sites are numbered by element in the order of the structure's list, and are given only where an element's atoms differ by 0.05 e or more.", "A Bader charge is not an oxidation state: in a salt it's usually smaller, and in an alloy it also counts how the atoms share the space.", "Our own script averages the atoms' charges, and gives any maximum of the density on a bond between two like atoms of a non-metal or metalloid to those atoms.", "Electrons between the atoms, as in an electride, count as an atom's unless the density has a maximum there."], "values": {"mean_charges_e": {"La": 1.58, "Rh": -0.87, "Si": 0.51}, "charges_of_unlike_sites_e": {"Rh1": -0.79, "Rh2": -0.9}, "mean_basin_volumes_Å3": {"La": 20.1, "Rh": 18.2, "Si": 11.9}}, "structure": {"cell": {"a": 7.143, "b": 9.804, "c": 5.628}, "sites": [["La", "4e", 0, 0.25, 0.7095], ["Rh", "4c", 0.25, 0.25, 0.25], ["Rh", "8f", 0.2838, 0, 0], ["Si", "8h", 0, 0.0776, 0.1975]], "relaxed_in": "r²SCAN", "starting_structure": "a calculated one from the Materials Project"}, "ground_state": {"method": "r²SCAN", "program": "our DFT code", "energy_above_hull_meV_per_atom": 0, "magnetic_order": "none"}, "notes_on_the_results": {"notes": ["The remaining notes are on the crystal's structure and ground state.", "An estimate puts this formula's other structure higher. It rests on a stored DFT result in ABINIT's r²SCAN, shifted by a fit to the scale of our DFT code's r²SCAN. Only the shift depends on a structure that a learned potential relaxed."]}, "run_times": {"this_property": ["Our DFT code, r²SCAN single point with Bader charges (12 atoms, 576 k-points): 11 s on 16 vCPUs (AMD EPYC)."]}}